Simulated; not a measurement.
{"formula": "K2GeS6O21", "space_group": "P-3", "property": "electric field gradients and quadrupole couplings", "method": {"name": "r²SCAN", "program": "dft", "known_error": "In our tests on 74 crystals, 83 quadrupole couplings of various elements lay typically 10% from the measured ones, and within 25% four times in five, though small ones can be far off."}, "notes": ["The gradients are for atoms at rest. Vzz is the tensor's principal value of largest size. A coupling is the size of eQVzz/h, for the isotope's tabulated quadrupole moment Q (Stone, IAEA, INDC(NDS)-0833, 2021). A site's number counts its element's sites in the structure's order.", "The remaining notes are on the crystal's structure and ground state.", "The gap in r²SCAN is typically 20 to 30% too narrow, by our tests."], "caution": "Some of these results are doubtful; see the notes after them.", "values": {"sites": {"K1": {"Vzz_1e21_V_per_m2": -0.059, "asymmetry": 0.0, "Vzz_axis": "along c", "isotope": "39K", "quadrupole_coupling_size_MHz": 0.086, "highest_NQR_line_MHz": 0.043}, "K2": {"Vzz_1e21_V_per_m2": -2.14, "asymmetry": 0.0, "Vzz_axis": "along c", "isotope": "39K", "quadrupole_coupling_size_MHz": 3.12, "highest_NQR_line_MHz": 1.56}, "Ge": {"Vzz_1e21_V_per_m2": 2.48, "asymmetry": 0.0, "isotope": "73Ge", "quadrupole_coupling_size_MHz": 11.7, "highest_NQR_line_MHz": 1.96}, "S1": {"Vzz_1e21_V_per_m2": 7.94, "asymmetry": 0.99, "isotope": "33S", "quadrupole_coupling_size_MHz": 13.3, "highest_NQR_line_MHz": 7.68}, "S2": {"Vzz_1e21_V_per_m2": -7.73, "asymmetry": 0.95, "isotope": "33S", "quadrupole_coupling_size_MHz": 13.0, "highest_NQR_line_MHz": 7.4}, "O1": {"Vzz_1e21_V_per_m2": 16.4, "asymmetry": 0.86, "isotope": "17O", "quadrupole_coupling_size_MHz": 10.2, "highest_NQR_line_MHz": 2.75}, "O2": {"Vzz_1e21_V_per_m2": 12.1, "asymmetry": 0.29, "isotope": "17O", "quadrupole_coupling_size_MHz": 7.5, "highest_NQR_line_MHz": 2.21}, "O3": {"Vzz_1e21_V_per_m2": 15.9, "asymmetry": 0.49, "isotope": "17O", "quadrupole_coupling_size_MHz": 9.87, "highest_NQR_line_MHz": 2.84}, "O4": {"Vzz_1e21_V_per_m2": 15.7, "asymmetry": 0.54, "isotope": "17O", "quadrupole_coupling_size_MHz": 9.69, "highest_NQR_line_MHz": 2.76}, "O5": {"Vzz_1e21_V_per_m2": 12.0, "asymmetry": 0.19, "isotope": "17O", "quadrupole_coupling_size_MHz": 7.42, "highest_NQR_line_MHz": 2.21}, "O6": {"Vzz_1e21_V_per_m2": 12.3, "asymmetry": 0.27, "isotope": "17O", "quadrupole_coupling_size_MHz": 7.63, "highest_NQR_line_MHz": 2.26}, "O7": {"Vzz_1e21_V_per_m2": 12.3, "asymmetry": 0.27, "isotope": "17O", "quadrupole_coupling_size_MHz": 7.61, "highest_NQR_line_MHz": 2.25}}}, "structure": {"cell": {"a": 9.631, "c": 10.857}, "sites": [["K", "2d", "1/3", "2/3", 0.0552], ["K", "2d", "1/3", "2/3", 0.6276], ["Ge", "2c", 0, 0, 0.2555], ["S", "6g", 0.0726, 0.3371, 0.8403], ["S", "6g", 0.1645, 0.815, 0.3463], ["O", "6g", 0.0056, 0.336, 0.7008], ["O", "6g", 0.0266, 0.6437, 0.0725], ["O", "6g", 0.0531, 0.1723, 0.8518], ["O", "6g", 0.0532, 0.1757, 0.3595], ["O", "6g", 0.1499, 0.4315, 0.253], ["O", "6g", 0.1845, 0.7656, 0.4652], ["O", "6g", 0.2228, 0.7634, 0.83]], "relaxed_in": "r²SCAN", "starting_structure": "a calculated one from the Materials Project"}, "ground_state": {"method": "r²SCAN", "program": "dft", "energy_above_hull_meV_per_atom": 0, "magnetic_order": "none"}, "notes_on_the_results": {"notes": ["Where the asymmetry is near 1, Vzz's sign and axis say little."]}, "run_times": {"this_property": ["r²SCAN single point with electric field gradients (60 atoms, 4×4×4 k-mesh): 19 s on 16 vCPUs (AMD EPYC)."]}}